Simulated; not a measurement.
{"formula": "EuAgW2O8", "space_group": "C2/m", "property": "magnetic ground state among collinear orders", "method": {"name": "r²SCAN", "program": "dft", "known_error": "On compounds whose moments are Eu's in our tests, it told rightly whether a magnet has a net moment or is an antiferromagnet in 40 of 65, gave a net moment to 25 of the 51 antiferromagnets, and gave moments to all 6 that have no magnetic order. Its competing phases and elements may have used any of our builds. Put on one zero, their energies agreed within 0.13 meV per atom in nine of ten, but about one magnetic run in fifty ended in another state."}, "notes": ["The moments are spins alone, and a site's is that within a sphere whose radius is about 0.4 of its atom's shortest bond.", "The values with spin–orbit coupling rest on a further run, with no atom moved and the spins started along c. All the others leave it out.", "r²SCAN puts Eu's filled 4f levels too high, which narrows the gap of a compound of divalent Eu or closes it, and its volume can be 5% too small. It also binds trivalent Eu too weakly, by about 0.6 eV for each Eu atom beyond its usual error, in our test against measurement.", "Beside the open 4f shell of trivalent Ce, Eu or Yb, the gap in r²SCAN usually opens at the 4f levels, and was 4 to 8 times too narrow in our tests on five oxides."], "caution": "Some of these results are doubtful; see the notes after them.", "structure": {"cell": {"a": 10.026, "b": 10.796, "c": 7.297, "beta": 127.41}, "sites": [["Ag", "4i", 0.1884, 0, 0.5127], ["Eu", "4g", 0, 0.1925, 0], ["W", "4h", 0, 0.3326, 0.5], ["W", "4i", 0.2954, 0, 0.0331], ["O", "4i", 0.0636, 0, 0.8697], ["O", "4i", 0.4783, 0, 0.6617], ["O", "8j", 0.0507, 0.2326, 0.3588], ["O", "8j", 0.1721, 0.372, 0.0882], ["O", "8j", 0.2215, 0.3759, 0.7516]], "relaxed_in": "r²SCAN", "starting_structure": "a calculated one from the Materials Project"}, "values": {"magnetic_order": "ferromagnetic", "kind_of_order_is_decided_in_this_method": false, "net_moment_μB_per_formula_unit": 6.0, "magnetisation_T": 0.45, "site_moments_μB": {"Eu": 5.96}, "with_spin_orbit": {"sizes_of_spin_moments_μB": {"Eu": 5.93}, "net_spin_moment_μB_per_formula_unit": 5.98}, "without_it_on_the_same_k_points": {"sizes_of_spin_moments_μB": {"Eu": 5.96}, "net_spin_moment_μB_per_formula_unit": 6.0}, "list_of_orders": [{"order": "parallel spins", "energy_meV_per_magnetic_atom": 0}, {"order": "spins opposed in none of the Eu–Eu pairs at 4.16 Å, none at 5.16 Å, all at 5.96 Å and all at 7.30 Å", "energy_meV_per_magnetic_atom": 0.2}, {"order": "spins opposed in all of the Eu–Eu pairs at 4.16 Å, all at 5.16 Å, all at 5.96 Å and none at 7.30 Å", "energy_meV_per_magnetic_atom": 0.3}, {"order": "spins opposed in all of the Eu–Eu pairs at 4.16 Å, half at 5.16 Å, half at 5.96 Å and none at 7.30 Å", "energy_meV_per_magnetic_atom": 0.4}]}, "ground_state": {"method": "r²SCAN", "program": "dft", "energy_above_hull_meV_per_atom": 0}, "notes_on_the_results": {"notes": ["By their coarse meshes of k-points, the list's energies can be several meV off.", "The lowest orders that were compared lie within 1 meV per magnetic atom of each other, so in this method the crystal would order only below about 10 K, if at all, unless other pairs of spins couple more strongly.", "Its Eu has a moment of about 6 μB, which marks it as trivalent, or nearly so. The real trivalent ion has no moment in its ground state, since its orbital moment, which is left out here, cancels its spin. r²SCAN also puts its one empty majority-spin 4f level at or just above the Fermi level, which closes any real gap or makes it far too narrow.", "The magnetic order is undecided, since the lowest states are too close to rank with confidence. One of them has opposed spins and no net moment, and the values are for another.", "This is the lowest state found from 12 collinear starts. The list's distances and energies, per Eu, are from rougher runs with fewer k-points, on the structure relaxed from parallel spins. The gap depends on the order: in r²SCAN and on the same k-points, another state, with opposed spins and no net moment, has a gap that is 0.06 eV wider. The list leaves out further states, from +0.5 up."]}}